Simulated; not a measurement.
{"material": "amorphous Ge₃₃Te₄₀Se₂₇", "nominal_atomic_percent": {"Ge": 33.0, "Se": 27.0, "Te": 40.0}, "how_its_cells_were_made": "A learned potential (a NEP) cooled 6 melts of about 100 atoms (starting temperature 1200 K) at 0.7 K/ps, under 0.3 GPa, and another, PET-MAD, annealed them. VASP, in r²SCAN+rVV10 without spin, then relaxed each glass's atoms and volume at 0 K. The melts were cooled under a load, which was chosen to bring six trial glasses near their measured densities. So fast a quench leaves more disorder than a real glass has, and the composition may really crystallise or unmix.", "cell": "Number 3 of 6. One cell's values scatter about the glass's.", "atoms_in_the_cell": {"Ge": 33, "Se": 27, "Te": 40}, "structure": {"method": "A learned potential's quench, last relaxed in r²SCAN+rVV10 by our DFT code.", "cubic_cell_side_angstrom": 14.733, "positions_angstrom": {"Ge": [[13.42, 6.95, 4.11], [7.01, 5.19, 1.09], [5.74, 12.18, 4.86], [7.44, 4.33, 4.88], [1.92, 6.33, 7.27], [12.61, 0.04, 13.33], [3.51, 10.14, 12.76], [6.19, 1.86, 10.46], [1.2, 4.17, 3.58], [6.78, 11.59, 13.4], [5.42, 2.7, 13.62], [6.63, 8.9, 7.06], [2.33, 7.32, 10.68], [3.95, 13.65, 11.51], [2.32, 1.83, 0.66], [10.68, 5.96, 6.46], [10.47, 8.39, 14.0], [10.05, 12.0, 12.73], [0.02, 8.53, 9.12], [12.49, 13.44, 4.83], [9.13, 12.3, 4.69], [8.84, 3.71, 12.58], [1.24, 13.85, 8.54], [6.98, 6.79, 4.53], [8.27, 8.96, 10.91], [8.51, 14.71, 4.56], [4.47, 0.45, 7.88], [11.39, 0.44, 1.61], [14.56, 10.21, 6.16], [2.4, 13.53, 5.14], [4.45, 13.59, 0.78], [11.03, 2.67, 5.28], [9.48, 5.75, 9.67]], "Se": [[5.74, 13.83, 13.33], [7.41, 11.25, 3.43], [11.85, 1.95, 14.57], [10.95, 13.98, 11.74], [4.46, 11.2, 10.93], [7.67, 5.25, 11.18], [8.2, 8.33, 13.23], [8.74, 4.89, 7.63], [8.5, 8.28, 5.68], [5.85, 14.21, 9.86], [4.75, 1.67, 0.93], [0.04, 7.66, 11.34], [11.55, 4.93, 10.5], [2.38, 8.96, 8.91], [5.48, 5.05, 13.99], [1.76, 1.93, 3.0], [4.1, 2.21, 11.77], [2.51, 12.32, 7.3], [3.64, 11.57, 4.05], [8.79, 12.23, 14.68], [3.72, 7.78, 12.56], [14.16, 6.79, 7.67], [6.34, 3.73, 2.8], [2.4, 1.05, 9.21], [9.24, 1.44, 6.28], [7.55, 1.73, 13.01], [11.1, 12.09, 3.39]], "Te": [[8.12, 11.6, 10.91], [9.8, 11.15, 6.96], [5.94, 0.06, 4.87], [14.73, 12.22, 4.31], [0.29, 12.38, 10.51], [12.5, 3.84, 6.99], [10.38, 8.23, 9.62], [14.53, 0.9, 11.7], [1.25, 3.7, 6.23], [14.18, 0.61, 7.4], [6.35, 11.51, 7.33], [1.88, 4.08, 14.14], [4.72, 10.53, 0.33], [12.95, 9.0, 2.23], [5.51, 2.99, 7.91], [10.68, 2.63, 11.09], [10.12, 8.53, 1.9], [12.1, 6.31, 13.94], [11.95, 13.7, 7.36], [9.43, 4.65, 0.21], [12.5, 13.05, 0.6], [2.85, 5.1, 9.61], [11.96, 10.26, 12.88], [14.09, 8.07, 14.56], [6.27, 7.98, 9.51], [8.88, 0.8, 2.13], [10.01, 4.74, 3.99], [1.88, 14.13, 14.6], [13.69, 4.8, 2.51], [1.27, 7.88, 4.19], [1.18, 11.02, 13.57], [11.96, 9.44, 6.08], [3.92, 2.97, 5.62], [2.94, 6.02, 2.98], [1.95, 10.01, 1.32], [13.45, 10.84, 8.67], [14.43, 3.49, 12.51], [6.84, 7.63, 1.98], [4.8, 7.63, 5.74], [12.77, 1.19, 3.79]]}}, "density": {"method": "The volume that VASP's r²SCAN+rVV10 gave after the learned potential's quench.", "known_error": "It was about 4% under the measured density in 32 chalcogenide glasses and films.", "g_per_cm3": 5.0}, "thermal_conductivity": {"method": "Calculated by the harmonic theory of Allen and Feldman, in r²SCAN+rVV10 without spin, by our plane-wave PAW DFT code. That relaxed the cell's atoms again at its volume, to 0.003 eV/Å, and found its force constants by perturbation theory, at 300 eV and Γ. They were interpolated to 4×4×4 wavevectors, with the long-ranged forces of the Born charges. A mode's diffusivity sums its couplings to the others by the heat flux, and we gave that sum's delta function a Gaussian's standard deviation of 0.33 meV, which is four spacings of the lower half of the modes. The modes have Bose–Einstein statistics, and the structure is frozen at every temperature. Anharmonicity, the long free paths of sound waves, any electrons' heat and a film's interfaces are left out.", "known_error": "It usually reads low, and it failed its check on changes. For about 35 chalcogenide glasses and films at room temperature, it gave a median of about 0.75 of the measured value, and 0.6 to 1.15 for eight in ten. Most bulk selenides read about 0.7, as did Ge₂Sb₂Te₅, the best-measured film, while one laboratory's films and two Te-rich glasses mostly read high. It followed the changes among bulk Ge–Ga–Se glasses, but among like tellurides it did worse than assuming none. Other temperatures are unchecked, and many such glasses soften or crystallise below 600 K.", "at_300_k_w_per_m_k": 0.132, "along_x_y_and_z_at_300_k_w_per_m_k": [0.131, 0.138, 0.128], "by_temperature_w_per_m_k": {"100 K": 0.122, "150 K": 0.128, "200 K": 0.13, "250 K": 0.131, "300 K": 0.132, "400 K": 0.133, "500 K": 0.133, "600 K": 0.133}}, "dielectric_response": {"method": "Perturbation theory in r²SCAN+rVV10 by our DFT code, on one shifted k-point, with the ions' part from the harmonic modes at Γ. One soft mode can dominate that part in a cell.", "known_error": "These weren't checked against measurements, and defect levels in a quenched cell's gap can inflate them. In 99 chalcogenide cells the electronic constant was a median 6% above that of a method in VASP, and the static one 9%. In this cell, the program warned that the k-points may be too few for this response.", "electronic_dielectric_constant": 11.7, "static_dielectric_constant": 19.1, "mean_born_charges_e": {"Ge": 2.19, "Se": -1.71, "Te": -0.65}}, "run_times": ["r²SCAN+rVV10 relaxation, perturbation theory with a field and Allen–Feldman sums in our DFT code (100 atoms): 1,311 s on 16 vCPUs (AMD EPYC)."]}